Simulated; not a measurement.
{"formula": "C16H16BrF3O2", "space_group": "P2_1", "property": "band gap", "method": {"name": "HSE06, without phonons or spin–orbit coupling, but for the values that name the coupling", "program": "dft", "known_error": "In our tests on crystals of molecules or rare-gas atoms, HSE06's gap was 2 to 4.6 eV narrower than our G₀W₀'s and 3.8 narrower than one measured band gap, though 0.3 above one edge of absorption."}, "notes": ["Coordinates of k are in the reciprocal axes of the conventional cell."], "structure": {"cell": {"a": 11.159, "b": 5.325, "c": 12.267, "beta": 100.58}, "sites": [["C", "2a", 0.0032, 0, 0.2893], ["C", "2a", 0.0055, 0.7203, 0.6501], ["C", "2a", 0.0781, 0.2724, 0.4452], ["C", "2a", 0.0879, 0.443, 0.8094], ["C", "2a", 0.1002, 0.8361, 0.3261], ["C", "2a", 0.1167, 0.1746, 0.9685], ["C", "2a", 0.1725, 0.1044, 0.4805], ["C", "2a", 0.1851, 0.887, 0.4216], ["C", "2a", 0.1897, 0.573, 0.8458], ["C", "2a", 0.1973, 0.377, 0.0286], ["C", "2a", 0.2653, 0.2855, 0.1409], ["C", "2a", 0.2734, 0.4987, 0.9503], ["C", "2a", 0.3423, 0.4899, 0.2075], ["C", "2a", 0.3734, 0.3282, 0.9237], ["C", "2a", 0.3803, 0.422, 0.3299], ["C", "2a", 0.4586, 0.1866, 0.3508], ["H", "2a", 0.0701, 0.4423, 0.4916], ["H", "2a", 0.0777, 0.8548, 0.6771], ["H", "2a", 0.109, 0.6658, 0.2801], ["H", "2a", 0.1338, 0.5263, 0.0425], ["H", "2a", 0.1967, 0.2184, 0.1874], ["H", "2a", 0.2119, 0.735, 0.8005], ["H", "2a", 0.2594, 0.7583, 0.4498], ["H", "2a", 0.2901, 0.6658, 0.2003], ["H", "2a", 0.298, 0.3966, 0.3657], ["H", "2a", 0.3214, 0.1221, 0.13], ["H", "2a", 0.3195, 0.6645, 0.9904], ["H", "2a", 0.424, 0.5273, 0.1727], ["H", "2a", 0.4104, 0.0211, 0.3125], ["H", "2a", 0.4302, 0.5805, 0.3735], ["H", "2a", 0.4577, 0.7069, 0.6826], ["H", "2a", 0.4844, 0.1487, 0.4396], ["O", "2a", 0.0616, 0.224, 0.8617], ["O", "2a", 0.0954, 0.9758, 0.0074], ["Br", "2a", 0.2856, 0.1806, 0.6116], ["F", "2a", 0.3297, 0.0979, 0.8898], ["F", "2a", 0.4258, 0.4214, 0.8419], ["F", "2a", 0.4636, 0.2904, 0.0112]], "relaxed_in": "r²SCAN+rVV10", "starting_structure": "a measured one from the Crystallography Open Database"}, "values": {"band_gap_eV": 4.08, "gap_type": "indirect, but nearly direct", "valence_top_at": "zone-boundary point k = (0.5, 0, −0.5)", "conduction_bottom_at": "zone-boundary point k = (0, 0.5, 0.5)", "least_direct_gap_eV": 4.11, "least_direct_gap_at": "zone-boundary point k = (0.5, 0, −0.5)", "band_gap_with_spin_orbit_eV": 4.08}, "ground_state": {"method": "r²SCAN+rVV10", "program": "dft", "energy_above_hull_meV_per_atom": 193, "band_gap_eV": 3.31, "magnetic_order": "none"}, "notes_on_the_results": {"notes": ["Spin–orbit coupling doesn't change the gap in r²SCAN on this structure, and so is taken not to change HSE06's.", "The remaining notes are on the crystal's structure and ground state.", "Its volume ends 5% smaller than in the measured structure from which it began. The calculation leaves out thermal and zero-point expansion."]}, "run_times": {"this_property": ["HSE06 single point with band energies (76 atoms, 8 k-points, bands at 6 k-points): 48 s on 32 vCPUs (AMD EPYC).", "r²SCAN single point, 2 runs (76 atoms): 13 s (16 k-points) and 51 s (60 k-points) on 16 vCPUs.", "r²SCAN single point with band energies, 2 runs (76 atoms, 16 k-points): 29 s (bands at 29 k-points) and 56 s (bands at 48 k-points) on 16 vCPUs.", "r²SCAN+SOC single point with band energies (76 atoms, 16 k-points, with a search for the band edges over many further k-points): 4.5 min on 16 vCPUs (AMD EPYC).", "Together these used 2.3 vCPU-hours.", "Of these, the runs added for a study of the band edges with spin–orbit coupling (methods run: r²SCAN, r²SCAN+SOC) used 1.9 vCPU-hours.", "A calculation may also rest on runs that weren't added for it."]}}